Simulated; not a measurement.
{"formula": "KBaPS4", "space_group": "Pnma", "property": "electric field gradients and quadrupole couplings", "method": {"name": "r²SCAN+rVV10", "program": "dft", "known_error": "In our tests on 74 crystals, 83 quadrupole couplings of various elements lay typically 10% from the measured ones, and within 25% four times in five, though small ones can be far off."}, "notes": ["The gradients are for atoms at rest. Vzz is the tensor's principal value of largest size. A coupling is the size of eQVzz/h, for the isotope's tabulated quadrupole moment Q (Stone, IAEA, INDC(NDS)-0833, 2021). A site's number counts its element's sites in the structure's order.", "The remaining notes are on the crystal's structure and ground state.", "The gap in r²SCAN+rVV10 is typically 20 to 30% too narrow, by our tests."], "caution": "Some of these results are doubtful; see the notes after them.", "values": {"sites": {"K": {"Vzz_1e21_V_per_m2": 1.29, "asymmetry": 0.94, "Vzz_axis": "along a", "isotope": "39K", "quadrupole_coupling_size_MHz": 1.88, "highest_NQR_line_MHz": 1.07}, "Ba": {"Vzz_1e21_V_per_m2": -6.33, "asymmetry": 0.38, "isotope": "137Ba", "quadrupole_coupling_size_MHz": 36.1, "highest_NQR_line_MHz": 18.5}, "P": {"Vzz_1e21_V_per_m2": 0.66, "asymmetry": 0.31}, "S1": {"Vzz_1e21_V_per_m2": 17.9, "asymmetry": 0.03, "isotope": "33S", "quadrupole_coupling_size_MHz": 30.0, "highest_NQR_line_MHz": 15.0}, "S2": {"Vzz_1e21_V_per_m2": 18.5, "asymmetry": 0.12, "isotope": "33S", "quadrupole_coupling_size_MHz": 31.0, "highest_NQR_line_MHz": 15.5}, "S3": {"Vzz_1e21_V_per_m2": 17.9, "asymmetry": 0.12, "isotope": "33S", "quadrupole_coupling_size_MHz": 30.1, "highest_NQR_line_MHz": 15.1}}}, "structure": {"cell": {"a": 11.662, "b": 6.667, "c": 9.852}, "sites": [["K", "4c", 0.1107, 0.25, 0.1674], ["Ba", "4c", 0.1449, 0.25, 0.6133], ["P", "4c", 0.3188, 0.25, 0.8973], ["S", "4c", 0.4155, 0.25, 0.0719], ["S", "4c", 0.4157, 0.25, 0.7238], ["S", "8d", 0.2168, 0.002, 0.8927]], "relaxed_in": "r²SCAN+rVV10", "starting_structure": "a measured one from the Crystallography Open Database"}, "ground_state": {"method": "r²SCAN+rVV10", "program": "dft", "energy_above_hull_meV_per_atom": 0, "magnetic_order": "none"}, "notes_on_the_results": {"notes": ["Where the asymmetry is near 1, Vzz's sign and axis say little."]}, "run_times": {"this_property": ["r²SCAN+rVV10 single point with electric field gradients (28 atoms, 48 k-points): 15 s on 16 vCPUs (AMD EPYC)."]}}